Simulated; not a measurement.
{"formula": "NiCu3", "space_group": "Pnma", "property": "electric field gradients and quadrupole couplings", "method": {"name": "r²SCAN", "program": "our DFT code", "known_error": "In our tests on 74 crystals, 83 quadrupole couplings of various elements lay typically 10% from the measured ones, and within 25% four times in five, though small ones can be far off."}, "notes": ["The gradients are for atoms at rest. Vzz is the tensor's principal value of largest size. A coupling is the size of eQVzz/h, for the isotope's tabulated quadrupole moment Q (Stone, IAEA, INDC(NDS)-0833, 2021). A site's number counts its element's sites in the structure's order.", "The gradient at Ni is less sure than the known error says. In our repeats of gradients over 0.3 × 10²¹ V/m² that passed our other checks, our DFT code's and VASP's sizes differed by over a quarter at 17 of 48 sites of Ni and 12 of 44 of Ir, against 4% of all others."], "caution": "Some of these results are doubtful; see the notes after them.", "values": {"sites": {"Ni": {"Vzz_1e21_V_per_m2": -1.37, "asymmetry": 0.8, "isotope": "61Ni", "quadrupole_coupling_size_MHz": 5.38, "highest_NQR_line_MHz": 2.96}, "Cu1": {"Vzz_1e21_V_per_m2": -0.7, "asymmetry": 0.6, "Vzz_axis": "towards a neighbouring Ni", "isotope": "63Cu", "quadrupole_coupling_size_MHz": 3.74, "highest_NQR_line_MHz": 1.98}, "Cu2": {"Vzz_1e21_V_per_m2": -1.21, "asymmetry": 0.51, "Vzz_axis": "at 71° to its shortest bond (to Cu)", "isotope": "63Cu", "quadrupole_coupling_size_MHz": 6.42, "highest_NQR_line_MHz": 3.35}}}, "structure": {"cell": {"a": 4.328, "b": 8.221, "c": 5.009}, "sites": [["Ni", "4c", 0.0822, 0.25, 0.128], ["Cu", "4c", 0.0824, 0.25, 0.6242], ["Cu", "8d", 0.2477, 0.5006, 0.875]], "relaxed_in": "r²SCAN", "starting_structure": "a calculated one from the Alexandria database"}, "ground_state": {"method": "r²SCAN", "program": "our DFT code", "energy_above_hull_meV_per_atom": 29, "magnetic_order": "none"}, "notes_on_the_results": {"notes": ["At Cu1, a coarser mesh of k-points changes the gradient by 11%.", "By Löwdin's projections, Cu1's d orbitals hold 9.78 electrons, and dxy + dx²−y² − (dxz + dyz)/2 − dz² is +0.01, with z along the axis of Vzz; Cu2's d orbitals hold 9.79 electrons, and dxy + dx²−y² − (dxz + dyz)/2 − dz² is +0.01, with z along the axis of Vzz. These counts move charge from anions to cations, so they compare only between sites with like neighbours, and to about 0.03 electron. A positive imbalance makes Vzz more positive, but uneven p orbitals, which aren't counted, often outweigh it.", "At Ni, a coarser mesh of k-points may change the gradient by up to a quarter, or by 0.04 × 10²¹ V/m² where it is small."]}, "run_times": {"this_property": ["Our DFT code, r²SCAN single point with electric field gradients, 2 runs (16 atoms): 33 s (500 k-points) and 55 s (1,056 k-points) on 16 vCPUs (Intel Xeon).", "Our DFT code, r²SCAN single point (16 atoms, 500 k-points): 33 s on 16 vCPUs (Intel Xeon).", "Together these used 32 vCPU-minutes."]}}